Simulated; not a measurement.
{"property": "core-level binding energies and their shifts (XPS)", "surface": "bare Ru(0001)", "species": "MoCl5 (molybdenum pentachloride), adsorbed whole. Its Mo is bonded to 3 Ru of the surface; 2 of its Cl are each bonded to 1 Ru of the surface; 2 of its Cl are each bonded to 2 Ru of the surface.", "structure_from": "r²SCAN+rVV10 in our DFT code relaxed it, after a search with a learned potential. It's the lowest structure found in which the adsorbate stays whole, and its reactions, which may lead lower, weren't searched for. In that functional it lies at -5.96 eV from the clean slab and the free adsorbate.", "series": ["Core levels after adsorption of compounds of Mo on bare Ru(0001), changing the ligands", "Core levels after adsorption of the compounds MCl5 on bare Ru(0001), changing the central atom M", "Core levels after adsorption of MoCl5 on the close-packed faces of bare metals, changing the metal", "Core levels after adsorption of MoCl5 on the metals, nitrides and oxides that meet in selective deposition, changing the surface", "Core levels after adsorption of MoCl5 on Ru(0001), changing how the surface is ended"], "slab": "The slab was cut from the bulk crystal, with 4 atomic layers. The lowest 2 are held at the bulk's places. Here its cell has 64 Ru, Mo and 5 Cl in all, on 1.01 nm², which makes 0.99 of the added species per nm².", "definition": "A binding energy is the energy that takes one electron out of that atom's core shell, with the other electrons relaxed and the nuclei held, as in the main line of an X-ray photoelectron spectrum (XPS). It counts from the Fermi level. For a shift from a gas, the clean face's work function is added. A shift is this line less the other, so that a positive one is a higher binding energy. Its initial-state part is the change in the depth of the shell's Kohn–Sham level without a hole, and its final-state part is the rest, which is negative where the hole is better screened. Satellites, multiplets and vibrations are left out.", "method": "Plane-wave PAW DFT in VASP 6.6.1, in r²SCAN, RPBE and PBEsol, all on that one structure, with a cutoff of 450 eV, real-space projectors, Gaussian smearing of 0.15 eV, a shifted 3×3 mesh, and the Coulomb kernel cut off across the vacuum. The PAW files are Ru, Mo_sv and Cl_GW. Each energy is the difference of two self-consistent total energies, with and without the hole (ΔSCF). The hole is spherical and has no spin, and the rest of the core is frozen. The runs are spin-polarised, with a free moment. The electron goes to the Fermi level. Our own classical correction, for a charge and its mirror image with the calculated dipole, takes out the repulsion of the hole's periodic images. Where a run lost the species' moment, it was started again with a moment held at first and then freed, and the lower state is used, unless that start failed or strongly magnetised the slab. Charges are Bader's, from critic2, and count the hole's own. They're only a rough guide to a shift, since a hole makes its atom's basin swell, and the border between two atoms of one element moves easily. So a species' gain of Bader electrons overstates what the hole draws from the slab, most of all where its atom is bonded to the surface. A bond here is a distance within about 0.4 Å of the sum of two covalent radii.", "scale": "The calculation gives only differences, so each functional is made to match one measured line of each element, which no shift depends on: Mo 3d5/2 at 227.9 eV from the Fermi level in molybdenum (as given by the X-Ray Data Booklet); Cl 2p3/2 at 207.39 eV in HCl gas (as given by Beach, 1985); Ru 3d5/2 at 280 eV from the Fermi level in ruthenium (as given by the X-Ray Data Booklet).", "known_errors": "Our lab check was on faces of metals, clean and with atoms or small molecules. r²SCAN missed 19 measured shifts of the substrate's own top atoms by 0.07 eV on average, or 20% of their mean size (RPBE by 0.06 eV and PBEsol by 0.06 eV), and by 0.1 at most, and had the right sign in 15 of the 15 of 0.2 eV or more. It missed 34 binding energies by 0.20 eV on average, or 0.05% (RPBE by 0.26 eV and PBEsol by 0.27 eV), and by 0.7 at most. In a change of those from one species or surface to another it missed by 0.29 eV, or 23% of the changes' mean size. That met our own marks. It had no case like this one, with such a species on this sort of substrate, so these values' errors may be larger. A transition metal's own line in a compound is less sure: r²SCAN missed 6 measured shifts of Ti, Cr, Fe and Co between gases by 0.45 eV on average, or 18% (HSE06 by 0.30 eV). The scale of Mo is set in a metallic crystal, and carries over to other materials less well. On such scales r²SCAN's binding energies of gases were off from measurements by -0.1 to +0.1 eV for Sn, -1.2 to -0.3 eV for Ti, -1.1 to -0.3 eV for Cr, +0.3 to +0.4 eV for Fe and +0.2 to +0.9 eV for Co (at most 0.3%), and no other element was tested. A distance between such a line and another element's has that error too, and shifts between like compounds should be surer. On the molecules by which we chose the PAW files, r²SCAN's shifts differed on average from those of all-electron PySCF, whose whole core relaxes, by 0.17 eV for Mo (3%; 4 molecules; 0.04 eV in the final-state part alone), 0.09 eV for Cl (3%; 7 molecules; 0.03 eV in the final-state part alone) and 0.34 eV for Ru (5%; 3 molecules; 0.07 eV in the final-state part alone). In tests on Al, Cu or Ru, a line moved by 0.02 eV on average and 0.07 at most with the holes twice as far apart, at the same coverage (6 holes, in PBEsol); by 0.01 eV on average and 0.02 at most with a finer k-mesh (6 holes, in PBEsol); by 0.04 eV on average and 0.14 at most with a cutoff of 600 eV and exact projectors (6 holes, in r²SCAN). At the top of a tall species the holes' distance moved one by 0.11 eV. No thicker slab of a metal was tested. No shift of a surface species from a free molecule was checked against measurements, and such a one also has the error of the face's vacuum level. The lines are for this coverage, and include the field of the species in the other cells. In three PBEsol tests outside metals, a quarter of the coverage moved a line by 0.14 to 0.37 eV, or 14 to 27% of the species' change to the vacuum level. A line also depends on its structure: bonds 0.02 Å shorter moved one molecule's Hf 4f by 0.22 eV.", "substrate": {"about": "Its own lines are of a hole in a supercell of 96 atoms of the bulk crystal, at the slab's calculated lattice. The scales' crystals have lattices of their own, so even a pure metal's line can differ a little from the one that sets its scale.", "binding_energy_eV": {"Ru 3d5/2": {"r²SCAN": 279.99, "RPBE": 280.0, "PBEsol": 279.99}}, "clean_face's_work_function_eV": {"r²SCAN": 5.05, "RPBE": 4.87, "PBEsol": 5.17}, "work_function_with_the_species_in_r²SCAN_eV": 5.66}, "lines": [{"line": "Mo 3d5/2", "atom": "Mo1", "which_is": "Mo in MoCl5, bonded to 5 Cl, and to 3 Ru of the surface", "atoms_like_it_with_itself": 1, "bond_lengths_ang": {"Cl": [2.34, 2.4, 2.4, 2.59, 2.59], "surface Ru": [2.47, 2.9, 2.91]}, "height_over_the_clean_face's_outermost_heavy_atom_ang": 2.2, "doubt": "The atom has a moment, so its measured line is split by the hole's spin, and this is only about the mean of those parts.", "binding_energy_eV": {"r²SCAN": 228.5, "RPBE": 228.34, "PBEsol": 228.33}, "shifts": [{"from": "free Mo(CO)6's Mo bonded to 6 C", "eV": {"r²SCAN": -1.3, "RPBE": -1.5, "PBEsol": -1.29}, "initial-state_part_in_r²SCAN_eV": 1.81, "final-state_part_in_r²SCAN_eV": -3.11}], "in_r²SCAN": {"bader_charge_without_and_with_the_hole_e": [1.48, 1.04], "species'_gain_of_bader_electrons_with_the_hole": 1.24, "moment_without_and_with_the_hole_muB": [1.15, 0.0], "correction_for_the_hole's_images_already_included_eV": 0.0}}, {"line": "Cl 2p3/2", "atom": "Cl2", "which_is": "Cl in MoCl5, bonded to Mo, and to 2 Ru of the surface", "atoms_like_it_with_itself": 2, "bond_lengths_ang": {"Mo": [2.59], "surface Ru": [2.47, 2.55]}, "height_over_the_clean_face's_outermost_heavy_atom_ang": 2.1, "binding_energy_eV": {"r²SCAN": 198.81, "RPBE": 198.87, "PBEsol": 198.94}, "shifts": [{"from": "free HCl's Cl bonded to H", "eV": {"r²SCAN": -3.53, "RPBE": -3.65, "PBEsol": -3.27}, "initial-state_part_in_r²SCAN_eV": 0.94, "final-state_part_in_r²SCAN_eV": -4.47}], "in_r²SCAN": {"bader_charge_without_and_with_the_hole_e": [-0.49, -0.03], "species'_gain_of_bader_electrons_with_the_hole": 0.67, "correction_for_the_hole's_images_already_included_eV": 0.0}}, {"line": "Cl 2p3/2", "atom": "Cl3", "which_is": "Cl in MoCl5, bonded to Mo, and to Ru of the surface", "atoms_like_it_with_itself": 2, "bond_lengths_ang": {"Mo": [2.4], "surface Ru": [2.39]}, "height_over_the_clean_face's_outermost_heavy_atom_ang": 2.4, "binding_energy_eV": {"r²SCAN": 198.64, "RPBE": 198.69, "PBEsol": 198.73}, "shifts": [{"from": "free HCl's Cl bonded to H", "eV": {"r²SCAN": -3.7, "RPBE": -3.83, "PBEsol": -3.48}, "initial-state_part_in_r²SCAN_eV": 0.64, "final-state_part_in_r²SCAN_eV": -4.34}], "in_r²SCAN": {"bader_charge_without_and_with_the_hole_e": [-0.48, -0.01], "species'_gain_of_bader_electrons_with_the_hole": 0.7, "correction_for_the_hole's_images_already_included_eV": -0.01}}, {"line": "Cl 2p3/2", "atom": "Cl4", "which_is": "Cl in MoCl5, bonded to Mo", "atoms_like_it_with_itself": 1, "bond_lengths_ang": {"Mo": [2.34]}, "height_over_the_clean_face's_outermost_heavy_atom_ang": 4.5, "doubt": "The hole draws much of an electron from the slab, although it lies over 4 Å above the surface. That state may be weak in a spectrum, whose main line would then lie higher.", "binding_energy_eV": {"r²SCAN": 197.19, "RPBE": 197.33, "PBEsol": 197.38}, "shifts": [{"from": "free HCl's Cl bonded to H", "eV": {"r²SCAN": -5.15, "RPBE": -5.19, "PBEsol": -4.83}, "initial-state_part_in_r²SCAN_eV": -1.16, "final-state_part_in_r²SCAN_eV": -3.99}], "in_r²SCAN": {"bader_charge_without_and_with_the_hole_e": [-0.53, 0.02], "species'_gain_of_bader_electrons_with_the_hole": 0.88, "correction_for_the_hole's_images_already_included_eV": -0.11}}, {"line": "Ru 3d5/2", "atom": "Ru5", "which_is": "surface Ru bonded to 9 Ru, and to Cl and Mo of the species", "atoms_like_it_with_itself": 2, "bond_lengths_ang": {"Ru": "2.63 to 2.77", "species Cl": [2.39], "species Mo": [2.9]}, "height_over_the_clean_face's_outermost_heavy_atom_ang": 0.1, "binding_energy_eV": {"r²SCAN": 279.77, "RPBE": 279.79, "PBEsol": 279.82}, "shifts": [{"from": "the substrate's own line", "eV": {"r²SCAN": -0.22, "RPBE": -0.2, "PBEsol": -0.17}, "initial-state_part_in_r²SCAN_eV": -0.18, "final-state_part_in_r²SCAN_eV": -0.04}], "in_r²SCAN": {"bader_charge_without_and_with_the_hole_e": [0.05, -0.23], "correction_for_the_hole's_images_already_included_eV": 0.0}}, {"line": "Ru 3d5/2", "atom": "Ru6", "which_is": "surface Ru bonded to 9 Ru, and to Cl of the species", "atoms_like_it_with_itself": 4, "bond_lengths_ang": {"Ru": "2.57 to 2.75", "species Cl": [2.55]}, "height_over_the_clean_face's_outermost_heavy_atom_ang": 0.0, "binding_energy_eV": {"r²SCAN": 279.67, "RPBE": 279.68, "PBEsol": 279.71}, "shifts": [{"from": "the substrate's own line", "eV": {"r²SCAN": -0.33, "RPBE": -0.31, "PBEsol": -0.28}, "initial-state_part_in_r²SCAN_eV": -0.28, "final-state_part_in_r²SCAN_eV": -0.05}], "in_r²SCAN": {"bader_charge_without_and_with_the_hole_e": [0.06, -0.21], "correction_for_the_hole's_images_already_included_eV": 0.0}}, {"line": "Ru 3d5/2", "atom": "Ru7", "which_is": "surface Ru bonded to 9 Ru, and to Mo of the species", "atoms_like_it_with_itself": 1, "bond_lengths_ang": {"Ru": "2.53 to 2.74", "species Mo": [2.47]}, "height_over_the_clean_face's_outermost_heavy_atom_ang": -0.1, "binding_energy_eV": {"r²SCAN": 279.72, "RPBE": 279.75, "PBEsol": 279.76}, "shifts": [{"from": "the substrate's own line", "eV": {"r²SCAN": -0.27, "RPBE": -0.25, "PBEsol": -0.23}, "initial-state_part_in_r²SCAN_eV": -0.26, "final-state_part_in_r²SCAN_eV": -0.01}], "in_r²SCAN": {"bader_charge_without_and_with_the_hole_e": [-0.05, -0.34], "moment_without_and_with_the_hole_muB": [-0.17, -0.03], "correction_for_the_hole's_images_already_included_eV": 0.0}}], "agreement_of_the_functionals": {"shifts_whose_sign_they_agree_on": 7, "shifts_whose_sign_they_disagree_on": 0, "their_mean_span": "0.20 eV, or 10% of the shifts' mean size"}, "clean_face's_top_atoms'_binding_energies_in_r²SCAN_eV": ["Ru bonded to 9 Ru, 0.0 Å deep: 279.65", "Ru bonded to 12 Ru, 2.0 Å deep: 280.16"], "structure": {"about": "In Å, with z along the outward normal. The atoms with lines are numbered, and the rest of the species and the slab's nearest atoms follow.", "cell_ang": [[10.788, 0.0, 0.0], [-5.394, 9.343, 0.0], [0.0, 0.0, 21.0]], "atoms": ["Mo1 0.00 0.00 0.00", "Cl2 -1.82 -1.84 -0.09", "Cl3 -1.71 1.67 0.24", "Cl4 -0.02 -0.52 2.28", "Ru5 1.36 1.46 -2.11", "Ru6 -1.38 -3.22 -2.19", "Ru7 -0.01 -0.91 -2.29", "Cl 1.80 -1.85 -0.08", "Cl 1.70 1.67 0.24", "Ru -1.38 1.45 -2.12", "Ru 2.71 -0.95 -2.20", "Ru -2.75 -0.96 -2.20", "Ru 1.35 -0.13 -4.27", "Ru -1.37 -0.12 -4.27", "Ru 1.36 -3.22 -2.19", "Ru -2.70 -2.47 -4.26", "Ru -0.01 -2.51 -4.32", "Ru -1.36 -4.81 -4.24", "Ru -0.01 2.19 -4.24", "Ru 2.69 2.20 -4.26", "Ru 2.69 3.77 -2.22", "Ru -0.01 3.79 -2.22", "Ru 4.06 1.44 -2.22", "Ru -4.09 -3.27 -2.22", "Ru -0.01 -5.60 -2.21", "Ru -2.72 3.77 -2.22", "Ru -6.73 -3.26 -2.22", "Ru 6.70 1.44 -2.21"]}, "run_times": ["the ground state of a slab in VASP, in PBEsol and then RPBE and then r²SCAN (70 atoms): 2,422 s on 16 vCPUs (Intel Xeon).", "a core hole of a slab in VASP, in PBEsol and then RPBE and then r²SCAN, 7 runs (70 atoms): 2,668 to 5,317 s each on 16 vCPUs (AMD EPYC, Intel Xeon).", "a core hole of a slab in VASP, in r²SCAN and then RPBE and then PBEsol (70 atoms): 5,757 s on 16 vCPUs (Intel Xeon)."]}